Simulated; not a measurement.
{"reaction": "Zn(OEt)2 + H2S → Zn(OEt)(SH) + EtOH", "what": "Exchange of OEt in diethoxozinc with H2S, in the gas", "ligands": {"OEt": "ethoxo", "SH": "sulfanyl"}, "about": "Each species is calculated as one uncharged molecule in vacuum, in its lowest form found, whatever its form in a real solid, liquid or vapour. Molecules are chosen to fill series, and some have never been made.", "series": ["Exchange of X in ZnX2 with H2S, in the gas", "Exchange of OEt in Zn(OEt)2 with a co-reactant, in the gas"], "method": {"program": "The DFT code, in Gaussian basis sets, with all electrons and scalar relativity (X2C).", "structures": "Shapes, conformers and spins were searched with the learned potential OrbMol-v2. The lowest few of each spin were then relaxed in PBE0-D3(BJ), which also gave the harmonic vibrations. That used x2c-TZVPPall on C and H, and the energies' basis on other atoms.", "energies": "Single points on those structures, each with a search for lower electronic states, in x2c-TZVPPall (quadruple zeta from K on) with added diffuse functions, and with no counterpoise correction. Open shells are unrestricted, and so is a singlet where that lowers it. Each species has the spin that is lowest in ωB97M-V, which is the main method. ωB97M(2) is a double hybrid.", "CCSD(T)": "On restricted Hartree–Fock orbitals, in x2c-TZVPPall, plus MP2's change on going to x2c-QZVPPall with added diffuse functions. Hf to Hg instead have cc-pwCVTZ-PP and cc-pwCVQZ-PP, with core potentials. The valence is correlated, with any shells just under it, and the rest is frozen. It isn't extrapolated to a complete basis.", "thermal_terms": "An ideal gas at 1 bar, of rigid rotors with PBE0-D3(BJ)'s unscaled harmonic vibrations. The entropy of modes under about 100 cm⁻¹ is damped by Grimme's formula. Only one conformer counts, so entropies and free energies of floppy molecules are rough. All the methods share these terms, and the spin–orbit shift.", "charges_and_bond_orders": "Intrinsic charges and spin populations come from the DFT code's own form of intrinsic atomic orbitals, and bond orders are Wiberg–Mayer indices in similar orbitals.", "spin_orbit_coupling": "Only degenerate radicals' first-order lowering is counted, from their PBE0 orbitals, or for a free atom from the DFT code's built-in PBE atom."}, "check_against_measurements": "This reaction counts as unchecked, as the check had too few cases like it. On 30 measured exchange enthalpies (nearly all the mean, per ligand, of replacing all of a centre's halides, methyls or hydrides with HF or water), ωB97M-V is off by a mean of 5 kJ/mol (11%), and passes the marks that were set beforehand.", "check_of_the_search": "Of 139 random reactions that were searched again, with 2.5 times the effort and other random starts, 0 of 263 species and 2 of 32 saddles came out over 4 kJ/mol lower. The largest fall in a barrier was 41 kJ/mol (13%). The reaction enthalpies moved by a mean of 0.1 kJ/mol (0.04%). That leaves out 1 whose repeat hadn't ended.", "products_less_reactants": {"enthalpy_at_298_K_kJ_per_mol": {"ωB97M-V": -59.4, "PBE0-D3(BJ)": -63.6, "r²SCAN-D4": -56.1, "ωB97M(2)": -56.0, "CCSD(T)": -52.1}, "agreement": "The 5 values agree on its sign. They span 11 kJ/mol, or 19% of ωB97M-V's.", "its_parts_kJ_per_mol": {"ωB97M-V electronic energy": -68.2, "spin–orbit shift": 0.0, "PBE0-D3(BJ) zero-point energy": 10.5, "heating to 298 K": -1.7}, "PBE0-D3(BJ)_entropy_at_298_K_J_per_mol_K": 31, "ωB97M-V_Gibbs_energy_at_1_bar_kJ_per_mol": {"298 K": -69, "500 K": -76, "700 K": -84}, "D3(BJ)_dispersion's_part_of_PBE0's_value_kJ_per_mol": 2.6}, "barrier": {"path": "One step, in the reactant's spin, in which one molecule of the co-reactant binds to the centre, and passes a hydrogen to the leaving ligand's donor atom. No other mechanism was searched, and one may be faster. Any complex of the two reactants isn't calculated here. Where a Lewis acid meets a base such as NH3 or H2O, the barrier from their complex can be higher by 100 kJ/mol or more.", "search": "It's the lowest found in 40 tries with the learned potential OrbMol-v2, refined in PBE0-D3(BJ). Only the potential's own saddle, which lies close by, was followed downhill to both sides.", "check_against_measurements": "This kind of step is unchecked, as the check had no such case. A check on 9 measured activation energies (of β-hydride elimination from alkyls of B, Al and Ga, and of the decay of SiH4, Si2H6 and GeH4) missed its marks, as only 5 gave a saddle in PBE0. With ωB97M-V added for such saddles, 9 of the same cases give one, and ωB97M-V is off by a mean of 10 kJ/mol (6.3%), and most on Si2H6, whose saddle lies under its products. Its changes between like molecules are 83% off, and too few are clear for a verdict.", "notes": ["The saddle lies below the separate reactants, which first bind to each other."], "from_the_separate_reactants_to_the_saddle_without_tunnelling": {"enthalpy_at_298_K_kJ_per_mol": {"ωB97M-V": -16.4, "PBE0-D3(BJ)": -29.6, "r²SCAN-D4": -30.6, "ωB97M(2)": -15.6, "CCSD(T)": -18.4}, "agreement": "The 5 values agree on its sign. They span 15 kJ/mol, or 92% of ωB97M-V's.", "its_parts_kJ_per_mol": {"ωB97M-V electronic energy": -13.9, "spin–orbit shift": 0.0, "PBE0-D3(BJ) zero-point energy": 1.1, "heating to 298 K": -3.6}, "PBE0-D3(BJ)_entropy_at_298_K_J_per_mol_K": -152, "ωB97M-V_Gibbs_energy_at_1_bar_kJ_per_mol": {"298 K": 29, "500 K": 61, "700 K": 92}, "D3(BJ)_dispersion's_part_of_PBE0's_value_kJ_per_mol": -8.9}, "saddle_in_PBE0-D3(BJ)": {"imaginary_wavenumber_cm⁻¹": 449, "breaking": [{"bond": "S–H", "length_Å": 1.49, "order": 0.68}, {"bond": "Zn–O", "length_Å": 1.862, "order": 0.32}], "forming": [{"bond": "O–H", "length_Å": 1.422, "order": 0.26}, {"bond": "Zn–S", "length_Å": 2.498, "order": 0.22}], "moving_hydrogen's_intrinsic_charge_e": 0.22, "centre's_intrinsic_charge_e": 1.42, "atoms_Å": "Zn 0.000 0.000 0.000; C 1.910 -0.937 2.535; C 1.780 -1.745 1.259; O 1.496 -0.957 0.136; H 2.670 -0.161 2.418; H 0.960 -0.452 2.783; H 2.189 -1.572 3.380; H 1.022 -2.529 1.403; H 2.727 -2.262 1.062; C 0.397 1.728 -2.793; C -0.716 2.208 -1.891; O -1.038 1.248 -0.912; H 0.108 0.808 -3.305; H 0.636 2.479 -3.549; H 1.306 1.530 -2.219; H -1.617 2.409 -2.481; H -0.426 3.150 -1.408; S -2.107 0.131 1.335; H -1.939 1.043 0.169; H -1.598 1.010 2.212"}}, "rates": {"method": "Transition-state theory for this one path, with no tunnelling or recrossing, for a free precursor molecule in 100 Pa of the co-reactant. It's capped where the step or its reverse would outrun the collisions of hard spheres 5 Å across. Where the two bind by over about 90 kJ/mol, most of the precursor can be held as their complex, and reacts more slowly than this. It's the forward rate alone, in the high-pressure limit, so a small molecule at a reactor's pressure can be far slower, and a surface far faster. The rates aren't checked against measurements, and an error of 10 kJ/mol changes one 8-fold at 300 °C. The methods share their entropies, whose error can be tenfold too, and isn't in the spread.", "200 °C": {"log10_of_the_rate_per_s": {"ωB97M-V": 3.7, "PBE0-D3(BJ)": 5.2, "r²SCAN-D4": 5.3, "ωB97M(2)": 3.7, "CCSD(T)": 4.0}, "spread_across_methods_in_powers_of_ten": 1.7, "in_ωB97M-V": {"set_by": "the saddle", "ΔH_kJ_per_mol": -16, "log10_of_the_prefactor_of_exp(−ΔH/RT)_per_s": 2.0}}, "300 °C": {"log10_of_the_rate_per_s": {"ωB97M-V": 3.5, "PBE0-D3(BJ)": 4.7, "r²SCAN-D4": 4.8, "ωB97M(2)": 3.4, "CCSD(T)": 3.7}, "spread_across_methods_in_powers_of_ten": 1.4, "in_ωB97M-V": {"set_by": "the saddle", "ΔH_kJ_per_mol": -15, "log10_of_the_prefactor_of_exp(−ΔH/RT)_per_s": 2.1}}, "400 °C": {"log10_of_the_rate_per_s": {"ωB97M-V": 3.3, "PBE0-D3(BJ)": 4.3, "r²SCAN-D4": 4.4, "ωB97M(2)": 3.3, "CCSD(T)": 3.5}, "spread_across_methods_in_powers_of_ten": 1.2, "in_ωB97M-V": {"set_by": "the saddle", "ΔH_kJ_per_mol": -14, "log10_of_the_prefactor_of_exp(−ΔH/RT)_per_s": 2.2}}}, "species": [{"species": "Zn(OEt)2", "name": "diethoxozinc", "formula": "C4H10O2Zn", "spin": "singlet", "starts_relaxed": {"by the learned potential": 36, "by DFT, until clearly higher": 3}, "in_PBE0-D3(BJ)": {"bonds_to_the_centre": [{"ligand": "OEt", "count": 2, "distances_Å": {"Zn–O": 1.757}, "bond_order": 0.48, "relaxed_force_constant_N_per_m": 357, "ligand's_intrinsic_charge_e": -0.71}], "angles_degrees": {"O–Zn–O": [174]}, "centre's_charge_e": {"intrinsic": 1.42, "Bader": 1.22}, "dipole_moment_D": 1.78, "highest_filled_level_eV": -7.35, "orbital_gap_eV": 6.69, "zero_point_energy_kJ_per_mol": 366.5, "entropy_at_298_K_J_per_mol_K": 418, "strongest_harmonic_infrared_bands_[cm⁻¹,km/mol]": [[1161, 296], [1173, 72], [2989, 187], [3031, 80], [3093, 90]], "atoms_Å": "Zn 0.000 0.000 0.000; C 2.891 -0.683 -0.838; C 2.321 -1.507 0.297; O 0.924 -1.439 0.401; H 2.454 -0.987 -1.793; H 2.685 0.383 -0.688; H 3.975 -0.797 -0.907; H 2.787 -1.196 1.243; H 2.586 -2.561 0.147; C -0.637 1.438 -2.656; C -1.550 1.766 -1.493; O -1.026 1.405 -0.243; H -0.476 0.356 -2.733; H -1.066 1.770 -3.605; H 0.335 1.923 -2.533; H -2.524 1.283 -1.649; H -1.734 2.847 -1.471"}}, {"species": "H2S", "name": "hydrogen sulfide", "formula": "H2S", "smiles": "S", "spin": "singlet"}, {"species": "Zn(OEt)(SH)", "name": "ethoxo(sulfanyl)zinc", "formula": "C2H6OSZn", "spin": "singlet", "starts_relaxed": {"by the learned potential": 40, "by DFT, until clearly higher": 3}, "in_PBE0-D3(BJ)": {"bonds_to_the_centre": [{"ligand": "OEt", "count": 1, "distances_Å": {"Zn–O": 1.762}, "bond_order": 0.44, "relaxed_force_constant_N_per_m": 350, "ligand's_intrinsic_charge_e": -0.73}, {"ligand": "SH", "count": 1, "distances_Å": {"Zn–S": 2.132}, "bond_order": 0.64, "relaxed_force_constant_N_per_m": 226, "ligand's_intrinsic_charge_e": -0.58}], "angles_degrees": {"O–Zn–S": [175]}, "centre's_charge_e": {"intrinsic": 1.31, "Bader": 1.04}, "dipole_moment_D": 1.5, "highest_filled_level_eV": -7.44, "orbital_gap_eV": 6.53, "zero_point_energy_kJ_per_mol": 206.5, "entropy_at_298_K_J_per_mol_K": 384, "strongest_harmonic_infrared_bands_[cm⁻¹,km/mol]": [[632, 54], [1171, 205], [2996, 91], [3023, 49], [3092, 40]], "atoms_Å": "Zn 0.000 0.000 0.000; C 2.166 1.423 1.588; C 2.049 1.912 0.160; O 1.160 1.168 -0.627; H 2.501 0.382 1.616; H 1.201 1.492 2.103; H 2.882 2.020 2.158; H 3.038 1.876 -0.315; H 1.737 2.965 0.161; S -1.420 -1.479 0.585; H -2.406 -0.580 0.753"}}, {"species": "EtOH", "name": "ethanol", "formula": "C2H6O", "smiles": "CCO", "spin": "singlet"}], "run_times": ["search over shapes, conformers and spins, with the learned potential OrbMol-v2, 4 runs (3 to 17 atoms): 17 to 85 s each on 4 vCPUs (AMD EPYC).", "PBE0-D3(BJ) relaxations and vibrations, in the DFT code (17 atoms): 247 s on 8 vCPUs (AMD EPYC).", "single points in four functionals, with PBE0's charges and bond orders, in the DFT code, 2 runs (17 to 20 atoms): 104 to 135 s each on 8 vCPUs (AMD EPYC).", "PBE0-D3(BJ) relaxations and vibrations, in the DFT code, 3 runs (3 to 11 atoms): 8 to 190 s each on 4 vCPUs (AMD EPYC).", "single points in four functionals, with PBE0's charges and bond orders, in the DFT code, 3 runs (3 to 11 atoms): 10 to 78 s each on 4 vCPUs (AMD EPYC).", "CCSD(T) in a triple-zeta basis, and MP2 in a quadruple-zeta one, in the DFT code, 2 runs (11 to 17 atoms): 51 to 390 s each on 16 vCPUs (AMD EPYC).", "CCSD(T) in a triple-zeta basis, and MP2 in a quadruple-zeta one, in the DFT code (3 atoms): 7 s on 4 vCPUs (AMD EPYC).", "CCSD(T) in a triple-zeta basis, and MP2 in a quadruple-zeta one, in the DFT code (9 atoms): 7 s on 8 vCPUs (AMD EPYC).", "search for the saddle point, with the learned potential OrbMol-v2 (20 atoms): 884 s on 4 vCPUs (AMD EPYC).", "PBE0-D3(BJ) saddle search and vibrations, in the DFT code (20 atoms): 178 s on 8 vCPUs (AMD EPYC).", "CCSD(T) in a triple-zeta basis, and MP2 in a quadruple-zeta one, in the DFT code (20 atoms): 388 s on 32 vCPUs (AMD EPYC)."]}